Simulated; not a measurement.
{"formula": "Ti2PtCuGa2", "space_group": "P-6m2", "property": "electric field gradients and quadrupole couplings", "method": {"name": "r²SCAN", "program": "dft", "known_error": "These runs use the DFT code's usual PAW data, as the ground state did."}, "notes": ["The gradients are for atoms at rest. Vzz is the tensor's principal value of largest size. A coupling is the size of eQVzz/h, for the isotope's tabulated quadrupole moment Q (Stone, IAEA, INDC(NDS)-0833, 2021). A site's number counts its element's sites in the structure's order.", "Spin–orbit coupling is left out, which can move the gradients at and beside Pt. In our tests it moved some heavy elements' by next to nothing, and Bi's in Bi₂Se₃ by over half.", "We haven't compared a gradient at Pt with measurement, so the known error doesn't cover it.", "The gradients are those of the magnetic state, whose order, uneven filling of the orbitals or slight distortion can give a site a gradient or an asymmetry that the structure's symmetry forbids. Where it makes a site's atoms differ, the largest is given. An NQR line leaves out the hyperfine field of that order, which would split it.", "The remaining notes are on the crystal's structure and ground state.", "r²SCAN can give a metal moments that are too large, or that the real one lacks, and can choose the wrong order."], "caution": "Some of these results are doubtful; see the notes after them.", "structure": {"cell": {"a": 4.279, "c": 5.67}, "sites": [["Ti", "2g", 0, 0, 0.2468], ["Pt", "1c", "1/3", "2/3", 0], ["Cu", "1f", "2/3", "1/3", 0.5], ["Ga", "1d", "1/3", "2/3", 0.5], ["Ga", "1e", "2/3", "1/3", 0]], "relaxed_in": "r²SCAN", "starting_structure": "a calculated one from the Open Quantum Materials Database"}, "values": {"sites": {"Ti": {"Vzz_1e21_V_per_m2": -5.5, "asymmetry": 0.0, "isotope": "49Ti", "quadrupole_coupling_size_MHz": 32.8, "highest_NQR_line_MHz": 7.04}, "Pt": {"Vzz_1e21_V_per_m2": 23.0, "asymmetry": 0.0, "Vzz_axis": "along c"}, "Cu": {"Vzz_1e21_V_per_m2": 2.86, "asymmetry": 0.0, "isotope": "63Cu", "quadrupole_coupling_size_MHz": 15.2, "highest_NQR_line_MHz": 7.6}, "Ga1": {"Vzz_1e21_V_per_m2": 8.78, "asymmetry": 0.0, "isotope": "69Ga", "quadrupole_coupling_size_MHz": 36.3, "highest_NQR_line_MHz": 18.2}, "Ga2": {"Vzz_1e21_V_per_m2": 12.1, "asymmetry": 0.0, "isotope": "69Ga", "quadrupole_coupling_size_MHz": 50.1, "highest_NQR_line_MHz": 25.1}}}, "ground_state": {"method": "r²SCAN", "program": "dft", "energy_above_hull_meV_per_atom": 21, "magnetic_order": "ferromagnetic", "kind_of_order_is_decided_in_this_method": false}, "notes_on_the_results": {"notes": ["By Löwdin's projections in the DFT code, Pt's d orbitals hold 8.92 electrons, and dxy + dx²−y² − (dxz + dyz)/2 − dz² is −0.07, with z along the axis of Vzz. These counts move charge from anions to cations, so they compare only between sites with like neighbours, and to about 0.03 electron. A positive imbalance makes Vzz more positive, but uneven p orbitals, which aren't counted, often outweigh it.", "The gradient at Pt is what is left of large parts that cancel.", "At Ti, Cu, Ga1 and Ga2, a coarser mesh of k-points may change the gradient by up to a quarter, or by 0.04 × 10²¹ V/m² where it is small.", "The remaining notes are on the crystal's structure and ground state.", "The magnetic order is undecided, since the lowest states are too close to rank with confidence."]}, "run_times": {"this_property": ["r²SCAN single point with electric field gradients (6 atoms, 5,415 k-points, spin-polarised): 4.6 min on 4 vCPUs (Intel Xeon).", "r²SCAN single point with electric field gradients on a coarser k-mesh as a check (6 atoms, 2,475 k-points, spin-polarised): 89 s on 4 vCPUs (Intel Xeon).", "r²SCAN single point (6 atoms, 12×12×12 k-mesh, spin-polarised): 2.3 min on 4 vCPUs (AMD EPYC).", "Together these used 33 vCPU-minutes."]}}